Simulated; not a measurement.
{"formula": "HgAl2Te4", "space_group": "I-4", "property": "Seebeck coefficient against doping and temperature", "of": {"carriers": "electrons"}, "method": {"name": "Boltzmann equation at a constant relaxation time, on HSE06's bands with spin–orbit coupling, as our own script fitted them to its levels and r²SCAN's", "program": "The DFT code and BoltzTraP2 26.3.1", "known_error": "In our only tests with gaps over 1 eV in r²SCAN, on three oxides and TiCoSb, whose gaps reach 2.2 eV, it fell short of all 14 measured coefficients, typically by a third."}, "notes": ["BoltzTraP2 interpolated the bands from 250 k-points that symmetry leaves distinct, and misses further points near the edges by about 1 meV.", "Each mass is that of one parabolic band with as many electrons and the same conductivity or Seebeck coefficient.", "The values without an axis are for grains of all orientations side by side.", "While one sign of carrier conducts, the coefficient depends on how the relaxation time changes with energy, and not on its length. The second set of values has scattering in proportion to the density of states, which in doped crystals missed measurements by more, nearly always falling short, and sometimes had the wrong sign.", "The highest power factor is sought among the dopings of 10¹⁷ to 10²¹ per cm³ that give the coefficient the carriers' own sign, and leave the Fermi level within 0.5 eV of the gap.", "Doping only moves the Fermi level in the static crystal's bands, which is crude at 10²¹ per cm³. Phonon drag and polarons are left out, and whether the crystal can be so doped or so heated isn't calculated.", "The remaining notes are on the crystal's structure and ground state.", "The gap in r²SCAN+rVV10 is typically 20 to 30% too narrow, by our tests.", "With spin–orbit coupling a gap in r²SCAN+rVV10 is usually too narrow, so it needn't be nearer the real one than the gap without."], "caution": "Some of these results are doubtful; see the notes after them.", "values": {"net_doping_per_cm3": [1e+18, 1e+19, 1e+20, 1e+21], "seebeck_coefficient_microvolt_per_K": {"300 K": [-426, -236, -88, -22], "600 K": [-527, -332, -155, -45], "900 K": [-587, -390, -203, -66]}, "seebeck_coefficient_with_scattering_by_density_of_states_microvolt_per_K": {"300 K": [-349, -169, -48, -1], "600 K": [-455, -261, -95, -4], "900 K": [-513, -317, -135, -12]}, "seebeck_coefficient_by_axis_microvolt_per_K": {"a": {"300 K": [-426, -238, -89, -25], "600 K": [-531, -335, -159, -51], "900 K": [-593, -396, -210, -73]}, "c": {"300 K": [-423, -233, -82, 0], "600 K": [-516, -320, -140, -5], "900 K": [-565, -368, -177, -18]}}, "conductivity_over_relaxation_time_1e18_per_ohm_m_s": {"300 K": [0.11, 1.1, 10, 62], "600 K": [0.1, 0.99, 9.3, 60], "900 K": [0.09, 0.89, 8.4, 57]}, "conductivity_over_relaxation_time_by_axis_1e18_per_ohm_m_s": {"a": {"300 K": [0.12, 1.2, 12, 81], "600 K": [0.12, 1.1, 11, 79], "900 K": [0.11, 1.1, 10, 75]}, "c": {"300 K": [0.077, 0.76, 6.8, 24], "600 K": [0.068, 0.67, 6.0, 23], "900 K": [0.057, 0.56, 5.1, 21]}}, "undoped_seebeck_coefficient_microvolt_per_K": {"900 K": -504}, "undoped_seebeck_coefficient_with_scattering_by_density_of_states_microvolt_per_K": {"900 K": -607}, "undoped_seebeck_coefficient_by_axis_microvolt_per_K": {"a": {"900 K": -577}, "c": {"900 K": -278}}, "undoped_conductivity_over_relaxation_time_1e18_per_ohm_m_s": {"900 K": 0.00018}, "undoped_conductivity_over_relaxation_time_by_axis_1e18_per_ohm_m_s": {"a": {"900 K": 0.00021}, "c": {"900 K": 0.00013}}, "undoped_carriers_of_each_sign_per_cm3": {"900 K": 1500000000000000.0}, "fermi_level_above_the_conduction_band_bottom_eV": {"300 K": [-0.06, 0.01, 0.12, 0.42], "600 K": [-0.18, -0.06, 0.1, 0.42], "900 K": [-0.33, -0.15, 0.06, 0.4]}, "conductivity_mass_in_electron_masses": {"300 K": [0.26, 0.26, 0.28, 0.45], "600 K": [0.28, 0.29, 0.3, 0.47], "900 K": [0.31, 0.32, 0.33, 0.49]}, "seebeck_mass_in_electron_masses": {"300 K": [0.59, 0.61, 0.66, 0.74], "600 K": [0.65, 0.66, 0.69, 0.75], "900 K": [0.69, 0.69, 0.71, 0.76]}, "highest_power_factor_over_relaxation_time_1e10_W_per_m_K2_s": {"300 K": 8.1, "600 K": 22, "900 K": 38}, "doping_at_that_power_factor_per_cm3": {"300 K": 5e+19, "600 K": 1e+20, "900 K": 2e+20}, "seebeck_coefficient_at_that_power_factor_microvolt_per_K": {"300 K": -125, "600 K": -135, "900 K": -147}, "gap_of_these_bands_eV": 1.69}, "structure": {"cell": {"a": 6.176, "c": 11.795}, "sites": [["Hg", "2a", 0, 0, 0], ["Al", "2b", 0, 0, 0.5], ["Al", "2c", 0, 0.5, 0.25], ["Te", "8g", 0.2243, 0.2465, 0.6386]], "relaxed_in": "r²SCAN+rVV10", "starting_structure": "a calculated one from the Materials Project"}, "ground_state": {"method": "r²SCAN+rVV10", "program": "dft", "energy_above_hull_meV_per_atom": 0, "magnetic_order": "none"}, "notes_on_the_results": {"notes": ["The bands are r²SCAN's, corrected by a fit to HSE06's own levels at 51 k-points. Near the edges the fit misses a point that is left out of it by about 2 meV, on average.", "The bands have a gap of 1.69 eV, against a gap of 1.29 eV in r²SCAN with spin–orbit coupling.", "Within 0.3 eV of their bottom, the conduction bands have minima at the zone-boundary point k = (0, 0, 1) (one valley), at Γ (one valley) and at the zone-boundary point k = (0.5, 0.5, 0) (2 valleys, 0.03 eV higher). Here k is in the reciprocal axes of the conventional cell. Valleys with a barrier of under 15 meV between them count as one.", "The undoped values hang on the gap, and the coefficient above all on the assumption that electrons and holes have the same relaxation time. At 900 K they hold only for a perfect crystal, since a real one's defects can outnumber so few carriers. At 900 K the coefficient can be tens of μV/K off, since the sums count no state over 18 kT from the Fermi level. At 300 and 600 K the gap is too wide for the sums to give them."]}, "run_times": {"this_property": ["r²SCAN single point, 2 runs (7 atoms): 8 s (4×4×4 k-mesh) and 15 s (200 k-points) on 4 vCPUs (AMD EPYC).", "r²SCAN single point with band energies, 2 runs (7 atoms, 4×4×4 k-mesh): 12 s (bands at 26 k-points) and 19 s (bands at 62 k-points) on 4 vCPUs (AMD EPYC).", "r²SCAN+SOC single point with band energies, 5 runs (7 atoms, 4×4×4 k-mesh): from 9 s (bands at 12 k-points) to 35 s (bands at 113 k-points) on 16 vCPUs (AMD EPYC), summing to 1.7 min.", "r²SCAN+SOC single point with band energies, 2 runs (7 atoms, 4×4×4 k-mesh): 20 s (bands at 6 k-points) and 23 s (bands at 5 k-points) on 4 vCPUs (AMD EPYC).", "Gaussian-process model of a hybrid's correction to the bands, 3 runs: 1 s each on 4 vCPUs (AMD EPYC), summing to 3 s.", "HSE06+SOC single point with band energies, 2 runs (7 atoms, 16 k-points, light settings): 1.8 min (bands at 20 k-points) and 2.0 min (bands at 26 k-points) on 16 vCPUs (AMD EPYC).", "BoltzTraP2, band interpolation and Boltzmann transport (7 atoms, 14 bands, 250 irreducible k-points): 15 s on 4 vCPUs (AMD EPYC).", "BoltzTraP2, band interpolation and search for valleys (7 atoms, 14 bands, 250 irreducible k-points): 12 s on 4 vCPUs (AMD EPYC).", "Together these used 95 vCPU-minutes."]}}